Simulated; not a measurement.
{"formula": "YVB4", "space_group": "Pbam", "property": "relaxed structure and formation energy", "method": {"name": "r²SCAN", "program": "dft", "known_error": "On alloys and other crystals with few anions or none in our tests, it missed measured formation enthalpies by 0.05 eV per atom and volumes by 1.5% on average."}, "notes": ["A learned potential took the relaxation's first steps, and DFT finished it. No distortion of lower symmetry was looked for, except any that an order of spins or orbitals brings, so the crystal may be unstable against one.", "The hull is built from a list of measured and predicted phases of these elements, in the same method. Most of those were relaxed by a learned potential and then loosely by DFT, which in a few left the potential's cell as it was.", "In our tests the cohesive energies of 22 transition metals missed by 0.4 eV per atom on average, and a compound carries its elements' errors in proportion.", "The states at the Fermi level are averaged over about 0.1 eV.", "A label such as B1 counts that element's sites, in the structure's order.", "Our list of phases has no other structure of this formula, so none was compared."], "structure": {"cell": {"a": 6.004, "b": 11.62, "c": 3.439}, "sites": [["Y", "4g", 0.1239, 0.1515, 0], ["V", "4g", 0.1266, 0.4174, 0], ["B", "4h", 0.0233, 0.6918, 0.5], ["B", "4h", 0.1144, 0.5473, 0.5], ["B", "4h", 0.1364, 0.9675, 0.5], ["B", "4h", 0.2146, 0.8147, 0.5]], "relaxed_in": "r²SCAN", "before_relaxation": {"source": "a calculated one from the Materials Project", "space_group": "Pbam", "cell": {"a": 6.009, "b": 11.64, "c": 3.453}, "sites": [["Y", "4g", 0.1243, 0.1515, 0], ["V", "4g", 0.127, 0.4173, 0], ["B", "4h", 0.0224, 0.6922, 0.5], ["B", "4h", 0.1144, 0.5475, 0.5], ["B", "4h", 0.136, 0.9674, 0.5], ["B", "4h", 0.2138, 0.8145, 0.5]]}}, "values": {"formation_energy_eV_per_atom": -0.767, "energy_above_hull_meV_per_atom": 0, "cohesive_energy_eV_per_atom": 6.36, "band_gap_eV": 0.0, "states_at_fermi_level_per_eV_per_atom": 0.18, "unenhanced_sommerfeld_coefficient_mJ_per_K2_per_mol_of_atoms": 0.41, "density_g_per_cm3": 5.07, "volume_Å3_per_atom": 10.0, "magnetic_order": "none", "dimensions_of_bonding": 3, "is_polar": false, "nearest_neighbours_Å": {"B–B": 1.76, "V–B": 2.28, "Y–B": 2.63}, "neighbours": {"Y": "14 B at 2.63 to 2.77 Å, 4 V (2 at 3.09, 1 at 3.11 and 1 at 3.12 Å) and 2 Y at 3.44 Å", "V": "10 B at 2.28 to 2.32 Å, 1 V at 2.45 Å and 4 Y (2 at 3.09, 1 at 3.11 and 1 at 3.12 Å)", "B1": "3 B (1 at 1.77, 1 at 1.83 and 1 at 1.85 Å), 2 V at 2.32 Å and 4 Y (2 at 2.66 and 2 at 2.77 Å)", "B2": "3 B (2 at 1.76 and 1 at 1.77 Å), 4 V (2 at 2.28 and 2 at 2.29 Å) and 2 Y at 2.63 Å", "B3": "3 B (1 at 1.76, 1 at 1.80 and 1 at 1.84 Å), 2 V at 2.31 Å and 4 Y (2 at 2.70 and 2 at 2.74 Å)", "B4": "3 B (1 at 1.83, 1 at 1.84 and 1 at 1.85 Å), 2 V at 2.30 Å and 4 Y (2 at 2.69 and 2 at 2.74 Å)"}, "lowest_mixture_of_other_formulas": [{"formula": "Y2B5", "space_group": "P2_1/c", "share_of_atoms": 0.389, "formation_energy_eV_per_atom": -0.668, "structure_is_by_analogy": true}, {"formula": "VB", "space_group": "Cmcm", "share_of_atoms": 0.333, "formation_energy_eV_per_atom": -0.917, "structure_is_from": "the Materials Project"}, {"formula": "YB4", "space_group": "P4/mbm", "share_of_atoms": 0.278, "formation_energy_eV_per_atom": -0.66, "structure_is_from": "the Materials Project"}], "energy_above_that_mixture_meV_per_atom": -18}, "notes_on_the_results": {"notes": ["The formation energy is relative to hcp Y (ferromagnetic in r²SCAN, unlike the real metal; the moments lower it by about 40 meV per atom), bcc V and α-rhombohedral B.", "The relaxed crystal is itself among the listed phases, one from the Materials Project, and the Materials Project or the COD lists a sample in its space group.", "No lower state came from starting with parallel or opposed spins."]}, "run_times": {"relaxation_and_ground_state": ["The learned potential PET-OMat, first guess at the structure, which DFT may not use (24 atoms): 11 s on 4 vCPUs (AMD EPYC).", "r²SCAN single point, 3 runs (24 atoms): from 8 s (150 k-points, light settings) to 26 s (48 k-points, spin-polarised) on 4 vCPUs (AMD EPYC), summing to 44 s.", "r²SCAN single point, 9 runs: from 14 s (24 atoms, 360 k-points) to 95 s (24 atoms, 150 k-points, spin-polarised, light settings) on 16 vCPUs, summing to 5.4 min.", "r²SCAN relaxation (24 atoms, 180 k-points, 6 steps): 95 s on 16 vCPUs (AMD EPYC).", "r²SCAN single point with band energies, 4 runs (24 atoms, 210 k-points): from 13 s (bands at 44 k-points) to 25 s (bands at 527 k-points) on 16 vCPUs, summing to 68 s.", "Together these used 2.2 vCPU-hours."]}}